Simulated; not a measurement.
{"formula": "K2CaEuSb2", "space_group": "P-4m2", "property": "effective masses", "method": {"name": "r²SCAN+rVV10 without spin–orbit coupling or phonons, as the bare bands' conductivity masses, averaged over each edge's carriers at 300 K", "program": "The DFT code and BoltzTraP2 26.3.1", "known_error": "We have no test on magnets or on bands as narrow as its holes', whose masses depend strongly on the functional, and whose real carriers often hop as small polarons."}, "notes": ["A carrier's mass is the harmonic mean over directions.", "The distance to the next band is the least at one k-point, among the states within 0.1 eV of the edge.", "The moments are held in their order, which a real crystal may have lost at 300 K. Another order, even of nearly the same energy, can halve or double a heavy mass.", "Values are capped at 50 mₑ. A heavier mass is only rough, and the interpolation's noise can make it far too light.", "r²SCAN+rVV10 puts europium's filled 4f states too high, so the holes here may be theirs where a real crystal's aren't.", "The remaining notes are on the crystal's structure and ground state.", "r²SCAN can make the volume of a compound of divalent Eu 5% too small.", "r²SCAN puts europium's filled 4f states too high, so the real gap may be much wider than r²SCAN's.", "The ground state's two gaps alone don't show whether spin–orbit coupling has inverted the bands.", "With spin–orbit coupling a gap in r²SCAN+rVV10 is usually too narrow, unless the bands are inverted, so it needn't be nearer the real one than the gap without.", "r²SCAN+rVV10 can choose the wrong magnetic order, or give one to a crystal that really has none."], "caution": "Some of these results are doubtful; see the notes after them.", "values": {"electron_mass_mₑ": 0.75, "electron_masses_by_direction_mₑ": {"in the ab plane": 0.83, "along c": 0.62}, "electron_density_of_states_mass_mₑ": 1.1, "effective_density_of_conduction_states_at_300_K_per_cm3": 3.1e+19, "distance_to_the_next_conduction_band_of_its_spin_eV": 0.0, "hole_mass_mₑ": "over 50", "hole_masses_by_direction_mₑ": {"in the ab plane": "over 50", "along c": "over 50"}, "hole_density_of_states_mass_mₑ": "over 50", "distance_to_the_next_valence_band_of_its_spin_eV": 0.0}, "structure": {"cell": {"a": 5.359, "c": 8.304}, "sites": [["K", "2g", 0, 0.5, 0.3691], ["Ca", "1a", 0, 0, 0], ["Eu", "1b", 0.5, 0.5, 0], ["Sb", "2g", 0, 0.5, 0.7909]], "relaxed_in": "r²SCAN+rVV10", "starting_structure": "a calculated one from the Open Quantum Materials Database"}, "ground_state": {"method": "r²SCAN+rVV10", "program": "dft", "energy_above_hull_meV_per_atom": 36, "magnetic_order": "antiferromagnetic"}, "notes_on_the_results": {"notes": ["Spin–orbit coupling, which is left out, takes much of r²SCAN+rVV10's gap, so the real masses may be far from these, and even several times lighter.", "Two bands of one spin meet at the conduction bottom, to within 5 meV.", "Holes: 460 mₑ in the ab plane and 1100 along c, with a harmonic mean of 570. Their density-of-states mass, with all bands and valleys, is 61 mₑ. At the edge's own wavevector, the next band of its spin lies 0.01 eV lower. Among the states within 0.1 eV of the edge, that vertical distance falls to zero.", "The gap of these bands, 0.39 eV, is well under HSE06's, 1.85, so their edges may be other states than the real ones, or have other shapes.", "The magnetic cell is twice as large as the crystal's primitive cell. That folds the bands, so the next band can be the same one, brought from another wavevector."]}, "run_times": {"this_property": ["r²SCAN+rVV10 single point with band energies, 6 runs (12 atoms, 75 k-points, spin-polarised): from 11 s (bands at 1 k-point) to 2.3 min (bands at 320 k-points) on 16 vCPUs (Intel Xeon), summing to 7.0 min.", "BoltzTraP2, band interpolation and Boltzmann transport (12 atoms, 20 bands, 140 irreducible k-points): 5 s on 4 vCPUs (AMD EPYC).", "Together these used 1.9 vCPU-hours."]}}